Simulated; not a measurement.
{"step": "SiI3OC(CH3)(CHC(CH3)(O))* → acac* + SiI3*", "abbreviations": {"acac": "acetylacetonate, C5H7O2"}, "face": "CoSi(100)", "about": "Part of a network of reactions for the thermal atomic layer deposition of CoSi on itself. The slab was cut from the crystal at rev-vdW-DF2's lattice (a = 4.419 Å), and is 7.5 Å thick, with its lowest 50% of atoms held and Co and Si outermost. In rev-vdW-DF2 it had the lowest surface energy, by only 1 to 3%, of 29 endings of 6 low-index faces that aren't polar, each in its smallest cell, at chemical potentials midway between those of the film's equilibria with its two neighbouring solids. In rev-vdW-DF2's tests of this slab with Cl, CO and an adatom, a finer k-mesh than the energies' moved an energy of adsorption by up to 0.008 eV (0.5%), a wider cell (where the site was the same) by 0.005 eV (0.3%), and more held layers by 0.01 eV (0.7%), where the percentages are of those energies' mean size. The clean slab has no moment in rev-vdW-DF2, but r²SCAN+rVV10 has a magnetic state that is 20 meV an atom lower, which isn't used.", "method": "Plane-wave PAW DFT in our DFT code. rev-vdW-DF2 made the structures and vibrations, from starts that learned potentials proposed, and r²SCAN+rVV10, optB88-vdW and RPBE are single points on those structures. optB88-vdW is close kin to rev-vdW-DF2, so their agreement shows little, and RPBE has no dispersion, so it binds large fragments too weakly. A star marks what is adsorbed. Each fragment is alone in its cell on a clean face, where a film that grows is crowded and rough. Energies are electronic, with no zero-point energy unless they say so. The slab is Co64Si64, with its lowest 64 atoms held, in a cell of 1.56 nm² by 25 Å, with a dipole correction. Its k-mesh is 2×2 shifted for structures and 2×2 shifted for energies, which are extrapolated from a Gaussian smearing of 0.2 eV. Each energy had a search for lower electronic states. rev-vdW-DF2's also tested for a magnet, and the other methods have spin only where it found one. Wavenumbers are with the slab held still, so by the reduced mass the stretch of a bond to one of its atoms is too low, by up to about half where that atom is much the lighter. Reactants and products are each at their lowest found, and apart, from runs that aren't among those timed here. For a metal complex that any cycle doses, a whole silane, H2, O2, O3 and N2O, that is only among the forms in which it lands from the gas. Free molecules and solids were relaxed in rev-vdW-DF2 too, in cells and meshes of their own, and each method has one cutoff for them and the slab. Atoms count as bonded within 1.22 times the sum of their covalent radii plus 0.1 Å, and hollows of different stacking aren't told apart.", "search": "The learned potential PET-MAD began 36 scans and 80 guesses with the bonds half made, and refined the lowest. Another learned potential climbed from 32 copies of the lowest tops. DFT tried 1 of the lowest paths, and a lower one may exist. Moves between sites and conformers are taken to be faster than the step. One calculator jumped between all these structures, which is the likely cause of any warning on its trajectory's energy.", "known_errors": ["Against 15 barriers of small molecules on Ru, Rh, Ir and NiAl, derived from measurements (three are those of functionals that match molecular beams, one of them RPBE), the mean absolute error was 0.41 eV (46% of the mean size) in rev-vdW-DF2, 0.50 (55%) in r²SCAN+rVV10, 0.35 (39%) in optB88-vdW and 0.16 (18%) in RPBE. On average rev-vdW-DF2 put the 7 from the gas 0.56 eV (77%) too low, the 5 splittings on the surface 0.29 eV (31%) too low and the 3 recombinations 0.28 eV (22%) too high. In rev-vdW-DF2, 29 differences between them of over 0.2 eV (0.87 on average) were 58% off, and 86% had the right sign. So rev-vdW-DF2 missed our pass mark (0.2 eV and 25%, with differences under 50% off and 85% right in sign). RPBE met it. Trends between faces are barely tested. No measured case had a halogen, a precursor or a large ligand, or was on Mo or a silicide.", "A random 162 steps were searched again on PET-MAD alone, about three times as hard and from another seed. In rev-vdW-DF2 its top was over 0.1 eV lower (about 14% of a typical barrier) in 24, and that much higher in 11. Only 10 of the lower ones were converged saddles that lead to the products, and those were at most 0.5 eV lower.", "As a test of the program alone, VASP made r²SCAN+rVV10 single points on the same structures for 1099 steps of smaller fragments without spin. Its barriers differed from our DFT code's by a mean 0.004 eV (0.6% of their mean size), and by at most 0.03."], "outcome": "On the lowest proposed path DFT couldn't converge this step's saddle, so the barrier is only an estimate, which may be too high or too low. The top is no stationary point: DFT relaxed it with its reacting coordinates held where PET-MAD's path was highest, and with springs on any other bond within the adsorbate that was about to part. Its distances from the slab were held too, as a first relaxation slid away from that point or was otherwise unsound. ", "reaction_energy_eV": {"rev-vdW-DF2": -1.21, "r²SCAN+rVV10": -1.28, "optB88-vdW": -1.11, "RPBE": -1.33, "range": "0.22 eV, 18% of their mean size (0.17 eV without RPBE)", "signs": "agree"}, "in_rev-vdW-DF2": {"apart": {"SiI3OC(CH3)(CHC(CH3)(O))*": "C to 1 Co (×2); O to 1 Si; I to 1 Co (×2)", "acac*": "O to 1 Si (×2); C to 1 Co (×2)", "SiI3*": "I to 1 Co (×2); Si to 1 Co"}, "at_the_top": {"bonds_to_the_slab_Å": {"O6–Si(s)": [1.81], "C9–Co(s)": [2.21], "Si15–Si(s)": [2.34], "I16–Co(s)": [2.58], "I17–Co(s)": [2.68]}, "own_bonds_Å": {"C1–C5": 1.49, "C5–O6": 1.3, "C5–C7": 1.42, "C7–C9": 1.49, "C9–C10": 1.51, "C9–O14": 1.25, "Si15–I16": 2.66, "Si15–I17": 2.55, "Si15–I18": 2.49}, "bader_charge_e": -1.06, "bader_charges_e": {"C1": 0.0, "C5": 0.71, "O6": -1.29, "C7": -0.16, "C9": 0.82, "C10": 0.01, "O14": -1.12, "Si15": 0.77, "I16": -0.27, "I17": -0.35, "I18": -0.38}, "work_function_eV": {"clean": 4.79, "with_it": 4.4}, "d_band_centre_of_the_bonded_atoms_when_clean_eV": -1.05, "largest_move_of_a_slab_atom_Å": 0.26, "structure_Å": "C1 0.00 0.00 3.09; H2 0.54 -0.59 3.84; H3 -0.41 -0.71 2.33; H4 -0.86 0.52 3.53; C5 0.87 0.94 2.34; O6 0.29 1.98 1.82; C7 2.23 0.61 2.09; H8 2.50 -0.40 2.43; C9 3.32 1.60 2.29; C10 4.60 1.11 2.92; H11 4.52 1.26 4.01; H12 5.44 1.71 2.56; H13 4.79 0.05 2.73; O14 3.12 2.83 2.13; Si15 3.64 5.89 2.35; I16 6.13 4.99 2.57; I17 3.56 8.43 2.52; I18 2.07 5.16 4.14; Si(s) 0.72 2.47 0.14; Co(s) 2.87 1.29 0.15; Si(s) 3.80 5.48 0.05; Co(s) 6.00 4.50 0.05; Co(s) 2.85 7.75 0.03"}}, "notes": ["SiI3OC(CH3)(CHC(CH3)(O))* is taken as it lands from the gas, with no full bond from its Si to the slab. A form with one may be much lower, and may be the one in which it lands on another face.", "Whatever has over nine atoms other than H is in a wider cell than the rest. Each energy is taken against its own cell's clean slab.", "Past the top further bonds part, to give acac* + SiI* + 2 I*, so the path doesn't end at the equation's products, and any backward rate follows only from detailed balance."], "run_times": ["a search for a fragment's poses with the learned potential PET-MAD (146 atoms): 1,893 s on 16 vCPUs (AMD EPYC).", "a search for a step's saddles with the learned potential PET-MAD (146 atoms): 8,693 s on 16 vCPUs (Intel Xeon).", "rev-vdW-DF2 search for a saddle and its ends in our DFT code, with the learned potential PET-MAD choosing the steps (146 atoms): 6,515 s on 16 vCPUs (AMD EPYC).", "rev-vdW-DF2 relaxation of a slab in our DFT code (128 atoms): 64 s on 16 vCPUs (AMD EPYC).", "rev-vdW-DF2 single point on a slab in our DFT code, with a search for lower electronic states, 3 runs (128 to 146 atoms): 55 to 2,412 s each on 16 vCPUs (AMD EPYC, Intel Xeon).", "r²SCAN+rVV10 single point on a slab in our DFT code, with a search for lower electronic states, 2 runs (128 to 146 atoms): 196 to 279 s each on 16 vCPUs (AMD EPYC).", "optB88-vdW single point on a slab in our DFT code, with a search for lower electronic states, 2 runs (128 to 146 atoms): 63 to 192 s each on 16 vCPUs (AMD EPYC, Intel Xeon).", "RPBE single point on a slab in our DFT code, with a search for lower electronic states, 2 runs (128 to 146 atoms): 44 to 65 s each on 16 vCPUs (AMD EPYC, Intel Xeon).", "searches for saddles and their ends with a learned potential, and not DFT (146 atoms): 30 s on one shared H100.", "rev-vdW-DF2 relaxation of a held top in our DFT code, with the learned potential PET-MAD choosing the steps (146 atoms): 369 s on 16 vCPUs (Intel Xeon).", "rev-vdW-DF2 force constants of an adsorbate by finite differences in our DFT code, 3 runs (146 atoms): 1,236 to 3,549 s each on 16 vCPUs (AMD EPYC, Intel Xeon)."]}